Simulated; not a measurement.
{"formula": "La2Fe3CoSi4", "space_group": "P-4m2", "property": "plasma frequency and Fermi velocity", "method": {"name": "r²SCAN", "program": "The DFT code and BoltzTraP2 26.3.1", "known_error": "In our tests on 28 metals, its plasma frequencies missed the measured ones by 13% in the median and were mostly too high, most of all in the magnets Fe and FeSn, at 1.7 and 2.6 times the measured."}, "notes": ["BoltzTraP2 interpolated the bands from 1490 irreducible k-points. The sums over the Fermi surface are at 300 K, without spin–orbit coupling, averaged over magnetic domains. The plasma frequency is Drude's, unscreened. All electrons are taken to have one mean free path λ, which isn't calculated. Correlations that make electrons heavier are left out.", "These are the figures of the magnetic order that is given, and can change much with that order.", "The remaining notes are on the crystal's structure and ground state.", "r²SCAN puts the magnetic metals Cr, Fe and Co too low in energy beside many of their compounds, so one that has been made can seem unstable, most of all where that element is among its competing phases.", "r²SCAN can give a metal moments that are too large, or that the real one lacks, and can choose the wrong order."], "caution": "The crystal's structure or ground state is in some doubt; see the notes after the results.", "structure": {"cell": {"a": 4.094, "c": 10.074}, "sites": [["La", "2g", 0, 0.5, 0.2527], ["Fe", "1a", 0, 0, 0], ["Fe", "1b", 0.5, 0.5, 0], ["Fe", "1c", 0.5, 0.5, 0.5], ["Co", "1d", 0, 0, 0.5], ["Si", "2g", 0, 0.5, 0.6109], ["Si", "2g", 0, 0.5, 0.8792]], "relaxed_in": "r²SCAN", "starting_structure": "a guess, made by putting other elements into another crystal's structure, and relaxing or resizing it with learned potentials"}, "values": {"plasma_frequency_eV": 1.83, "rms_fermi_velocity_1e5_m_per_s": 2.05, "resistivity_times_mean_free_path_1e-16_ohm_m2": 32.7, "lowest_plasma_frequency_eV": 1.81, "highest_plasma_frequency_eV": 1.86, "resistivity_times_mean_free_path_along_best_axis_1e-16_ohm_m2": 32.6, "resistivity_times_mean_free_path_along_worst_axis_1e-16_ohm_m2": 32.7}, "ground_state": {"method": "r²SCAN", "program": "dft", "energy_above_hull_meV_per_atom": 38, "magnetic_order": "antiferromagnetic"}, "notes_on_the_results": {"notes": ["The plasma frequency is 1.81 eV in the ab plane and 1.86 along c, with a root mean square of 1.83. On their own k-mesh, these sums have 0.51 states per eV and atom at the Fermi level.", "The resistivity times λ is 32.7 × 10⁻¹⁶ Ω m² in the ab plane and 32.6 along c, with a harmonic mean of 32.7.", "The remaining notes are on the crystal's structure and ground state.", "In its magnetic order, a distortion strains the crystal by up to 1.0%, which is averaged out in the structure that is given."]}, "run_times": {"this_property": ["r²SCAN single point with band energies, 11 runs (20 atoms, 288 k-points, spin-polarised): from 82 s (bands at 77 k-points) to 3.7 min (bands at 320 k-points) on 16 vCPUs (AMD EPYC), summing to 30 min.", "BoltzTraP2, band interpolation and Boltzmann transport, 4 runs (20 atoms, 18 bands): from 6 s (228 irreducible k-points) to 21 s (1,490 irreducible k-points) on 4 vCPUs (AMD EPYC), summing to 41 s.", "Together these used 7.9 vCPU-hours."]}}